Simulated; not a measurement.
{"formula": "SrPtZn4", "space_group": "P-6m2", "property": "plasma frequency and Fermi velocity", "method": {"name": "r²SCAN", "program": "The DFT code and BoltzTraP2 26.3.1", "known_error": "In our tests on 28 metals, its plasma frequencies missed the measured ones by 13% in the median and were mostly too high, most of all in the magnets Fe and FeSn, at 1.7 and 2.6 times the measured."}, "notes": ["BoltzTraP2 interpolated the bands from 976 irreducible k-points. The sums over the Fermi surface are at 300 K, without spin–orbit coupling. The plasma frequency is Drude's, unscreened. All electrons are taken to have one mean free path λ, which isn't calculated. Correlations that make electrons heavier are left out."], "structure": {"cell": {"a": 5.477, "c": 4.225}, "sites": [["Sr", "1a", 0, 0, 0], ["Pt", "1c", "1/3", "2/3", 0], ["Zn", "1e", "2/3", "1/3", 0], ["Zn", "3k", 0.4988, 0.5012, 0.5]], "relaxed_in": "r²SCAN", "starting_structure": "a calculated one, made by putting other elements into a structure from the Materials Project or the Crystallography Open Database and relaxing it with the learned potential PET-OMat"}, "values": {"plasma_frequency_eV": 5.58, "rms_fermi_velocity_1e5_m_per_s": 6.58, "resistivity_times_mean_free_path_1e-16_ohm_m2": 11.7, "lowest_plasma_frequency_eV": 4.75, "highest_plasma_frequency_eV": 6.96, "resistivity_times_mean_free_path_along_best_axis_1e-16_ohm_m2": 7.95, "resistivity_times_mean_free_path_along_worst_axis_1e-16_ohm_m2": 15.4}, "ground_state": {"method": "r²SCAN", "program": "dft", "energy_above_hull_meV_per_atom": 44, "magnetic_order": "none"}, "notes_on_the_results": {"notes": ["The plasma frequency is 4.75 eV in the ab plane and 6.96 along c, with a root mean square of 5.58. On their own k-mesh, these sums have 0.50 states per eV and atom at the Fermi level.", "The resistivity times λ is 15.4 × 10⁻¹⁶ Ω m² in the ab plane and 7.95 along c, with a harmonic mean of 11.7."]}, "run_times": {"this_property": ["r²SCAN single point with band energies, 5 runs (6 atoms, 441 k-points): from 16 s (bands at 72 k-points) to 43 s (bands at 320 k-points) on 4 vCPUs (AMD EPYC), summing to 2.6 min.", "r²SCAN single point with band energies, 2 runs (6 atoms, 441 k-points): 6 s (bands at 396 k-points) and 16 s (bands at 976 k-points) on 16 vCPUs (AMD EPYC).", "BoltzTraP2, band interpolation and Boltzmann transport, 4 runs (6 atoms, 4 bands): from 9 s (171 irreducible k-points) to 17 s (976 irreducible k-points) on 4 vCPUs (AMD EPYC), summing to 46 s.", "Together these used 19 vCPU-minutes."]}}